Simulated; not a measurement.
{"formula": "C6H8ClN3O2", "space_group": "P2_1/c", "property": "electric field gradients and quadrupole couplings", "method": {"name": "r²SCAN+rVV10", "program": "dft", "known_error": "In our tests on 74 crystals, 83 quadrupole couplings of various elements lay typically 10% from the measured ones, and within 25% four times in five, though small ones can be far off."}, "notes": ["The gradients are for atoms at rest. Vzz is the tensor's principal value of largest size. A coupling is the size of eQVzz/h, for the isotope's tabulated quadrupole moment Q (Stone, IAEA, INDC(NDS)-0833, 2021). A site's number counts its element's sites in the structure's order.", "Our tests had no ²H, and no ¹⁴N in a molecule. Where water or a CH₃, NH₃ or NH₄ group turns, a measured coupling is an average, and can be far smaller.", "The remaining notes are on the crystal's structure and ground state.", "In a crystal of molecules, the gap in r²SCAN+rVV10 was typically 35 to 45% narrower than by G₀W₀ in our tests."], "caution": "Some of these results are doubtful; see the notes after them.", "structure": {"cell": {"a": 11.888, "b": 10.669, "c": 6.019, "beta": 97.1}, "sites": [["C", "4e", 0.0591, 0.0827, 0.2555], ["C", "4e", 0.1324, 0.5297, 0.7704], ["C", "4e", 0.1846, 0.7222, 0.7942], ["C", "4e", 0.2812, 0.6507, 0.7881], ["C", "4e", 0.3134, 0.0848, 0.2418], ["C", "4e", 0.3503, 0.0913, 0.0107], ["H", "4e", 0.0264, 0.552, 0.2253], ["H", "4e", 0.0575, 0.1302, 0.0943], ["H", "4e", 0.0855, 0.1511, 0.3866], ["H", "4e", 0.1804, 0.677, 0.3059], ["H", "4e", 0.2607, 0.165, 0.2712], ["H", "4e", 0.389, 0.0856, 0.3646], ["H", "4e", 0.4015, 0.0115, 0.9739], ["H", "4e", 0.3968, 0.1775, 0.9919], ["O", "4e", 0.407, 0.6916, 0.3038], ["O", "4e", 0.4718, 0.6169, 0.8192], ["N", "4e", 0.0935, 0.6469, 0.7843], ["N", "4e", 0.2467, 0.5269, 0.7735], ["N", "4e", 0.3929, 0.6931, 0.8045], ["Cl", "4e", 0.2295, 0.0914, 0.7964]], "relaxed_in": "r²SCAN+rVV10", "starting_structure": "a measured one from the Crystallography Open Database"}, "values": {"sites": {"C1": {"Vzz_1e21_V_per_m2": 1.28, "asymmetry": 0.28}, "C2": {"Vzz_1e21_V_per_m2": -2.61, "asymmetry": 0.39}, "C3": {"Vzz_1e21_V_per_m2": 2.42, "asymmetry": 0.71}, "C4": {"Vzz_1e21_V_per_m2": 2.95, "asymmetry": 0.32}, "C5": {"Vzz_1e21_V_per_m2": 3.84, "asymmetry": 0.44}, "C6": {"Vzz_1e21_V_per_m2": 5.08, "asymmetry": 0.26}, "H1": {"Vzz_1e21_V_per_m2": 2.84, "asymmetry": 0.04, "isotope": "2H", "quadrupole_coupling_size_MHz": 0.196, "highest_NQR_line_MHz": 0.149}, "H2": {"Vzz_1e21_V_per_m2": 2.71, "asymmetry": 0.02, "isotope": "2H", "quadrupole_coupling_size_MHz": 0.187, "highest_NQR_line_MHz": 0.142}, "H3": {"Vzz_1e21_V_per_m2": 2.78, "asymmetry": 0.04, "isotope": "2H", "quadrupole_coupling_size_MHz": 0.192, "highest_NQR_line_MHz": 0.146}, "H4": {"Vzz_1e21_V_per_m2": 2.9, "asymmetry": 0.05, "isotope": "2H", "quadrupole_coupling_size_MHz": 0.2, "highest_NQR_line_MHz": 0.153}, "H5": {"Vzz_1e21_V_per_m2": 2.67, "asymmetry": 0.08, "isotope": "2H", "quadrupole_coupling_size_MHz": 0.184, "highest_NQR_line_MHz": 0.142}, "H6": {"Vzz_1e21_V_per_m2": 2.62, "asymmetry": 0.08, "isotope": "2H", "quadrupole_coupling_size_MHz": 0.181, "highest_NQR_line_MHz": 0.139}, "H7": {"Vzz_1e21_V_per_m2": 2.73, "asymmetry": 0.04, "isotope": "2H", "quadrupole_coupling_size_MHz": 0.189, "highest_NQR_line_MHz": 0.144}, "H8": {"Vzz_1e21_V_per_m2": 2.75, "asymmetry": 0.05, "isotope": "2H", "quadrupole_coupling_size_MHz": 0.19, "highest_NQR_line_MHz": 0.145}, "O1": {"Vzz_1e21_V_per_m2": -20.9, "asymmetry": 0.92, "isotope": "17O", "quadrupole_coupling_size_MHz": 13.0, "highest_NQR_line_MHz": 3.47}, "O2": {"Vzz_1e21_V_per_m2": -21.3, "asymmetry": 0.84, "isotope": "17O", "quadrupole_coupling_size_MHz": 13.2, "highest_NQR_line_MHz": 3.57}, "N1": {"Vzz_1e21_V_per_m2": -8.13, "asymmetry": 0.03, "isotope": "14N", "quadrupole_coupling_size_MHz": 4.02, "highest_NQR_line_MHz": 3.04}, "N2": {"Vzz_1e21_V_per_m2": -5.93, "asymmetry": 0.26, "isotope": "14N", "quadrupole_coupling_size_MHz": 2.93, "highest_NQR_line_MHz": 2.38}, "N3": {"Vzz_1e21_V_per_m2": -1.5, "asymmetry": 0.83, "isotope": "14N", "quadrupole_coupling_size_MHz": 0.742, "highest_NQR_line_MHz": 0.709}, "Cl": {"Vzz_1e21_V_per_m2": 33.5, "asymmetry": 0.04, "Vzz_axis": "towards a neighbouring C", "isotope": "35Cl", "quadrupole_coupling_size_MHz": 66.2, "highest_NQR_line_MHz": 33.1}}}, "ground_state": {"method": "r²SCAN+rVV10", "program": "dft", "energy_above_hull_meV_per_atom": 409, "magnetic_order": "none"}, "notes_on_the_results": {"notes": ["Among the atoms of Cl, Vzz lies along 2 different directions.", "By Löwdin's projections, Cl's p orbital along the axis of Vzz holds 1.31 electrons, and the two across it 1.96 each on average. These counts move charge from anions to cations, so they compare only between sites with like neighbours, and to about 0.03 electron. In our tests such counts followed large changes of a gradient, but not always those of about 10%.", "Where the asymmetry is near 1, Vzz's sign and axis say little.", "The remaining notes are on the crystal's structure and ground state.", "Its volume ends 9% smaller than in the measured structure from which it began. The calculation leaves out thermal and zero-point expansion."]}, "run_times": {"this_property": ["r²SCAN+rVV10 single point with electric field gradients (80 atoms, 54 k-points): 38 s on 16 vCPUs (Intel Xeon).", "r²SCAN+rVV10 single point (80 atoms, 54 k-points): 41 s on 16 vCPUs (AMD EPYC).", "Together these used 21 vCPU-minutes."]}}